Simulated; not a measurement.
{"formula": "RbTlSnTe2", "space_group": "C2/m", "property": "electric field gradients and quadrupole couplings", "method": {"name": "r²SCAN+rVV10", "program": "dft", "known_error": "In our tests on 74 crystals, 83 quadrupole couplings of various elements lay typically 10% from the measured ones, and within 25% four times in five, though small ones can be far off."}, "notes": ["The gradients are for atoms at rest. Vzz is the tensor's principal value of largest size. A coupling is the size of eQVzz/h, for the isotope's tabulated quadrupole moment Q (Stone, IAEA, INDC(NDS)-0833, 2021). A site's number counts its element's sites in the structure's order.", "Spin–orbit coupling is left out, which can move the gradients at and beside Tl, Sn and Te. In our tests it moved some heavy elements' by next to nothing, and Bi's in Bi₂Se₃ by over half.", "We haven't compared a gradient at Tl with measurement, so the known error doesn't cover it."], "caution": "Some of these results are doubtful; see the notes after them.", "values": {"sites": {"Rb": {"Vzz_1e21_V_per_m2": -3.15, "asymmetry": 0.36, "Vzz_axis": "at 42° to its shortest bond (to Te)", "isotope": "87Rb", "quadrupole_coupling_size_MHz": 10.2, "highest_NQR_line_MHz": 5.19}, "Tl": {"Vzz_1e21_V_per_m2": 7.59, "asymmetry": 0.23}, "Sn": {"Vzz_1e21_V_per_m2": -18.5, "asymmetry": 0.15}, "Te1": {"Vzz_1e21_V_per_m2": -21.8, "asymmetry": 0.92}, "Te2": {"Vzz_1e21_V_per_m2": 29.3, "asymmetry": 0.12}}}, "structure": {"cell": {"a": 19.105, "b": 4.731, "c": 9.446, "beta": 112.62}, "sites": [["Rb", "4i", 0.0951, 0, 0.2708], ["Tl", "4i", 0.2649, 0, 0.8132], ["Sn", "4i", 0.4338, 0, 0.3186], ["Te", "4i", 0.1163, 0, 0.8987], ["Te", "4i", 0.3164, 0, 0.4287]], "relaxed_in": "r²SCAN+rVV10", "starting_structure": "a calculated one from the Alexandria database"}, "ground_state": {"method": "r²SCAN+rVV10", "program": "dft", "energy_above_hull_meV_per_atom": 83, "magnetic_order": "none"}, "notes_on_the_results": {"notes": ["Where the asymmetry is near 1, Vzz's sign and axis say little.", "The remaining notes are on the crystal's structure and ground state.", "The crystal's relaxation moved far from the starting structure.", "In r²SCAN+rVV10, a gap as narrow as this crystal's is often half the real one, or less."]}, "run_times": {"this_property": ["r²SCAN+rVV10 single point with electric field gradients (10 atoms, 108 k-points): 15 s on 16 vCPUs (Intel Xeon)."]}}